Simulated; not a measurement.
{"formula": "Ca2PdRuO6", "space_group": "C2/m", "property": "electric field gradients and quadrupole couplings", "method": {"name": "r²SCAN", "program": "dft", "known_error": "In our tests on 74 crystals, none a known magnet or with a U, 83 quadrupole couplings lay typically 10% from the measured ones, but small ones can be far off, and in four salts with nearly degenerate d orbitals Fe's Mössbauer splittings were mostly 1.6 to 3 times too large."}, "notes": ["The gradients are for atoms at rest. Vzz is the tensor's principal value of largest size. A coupling is the size of eQVzz/h, for the isotope's tabulated quadrupole moment Q (Stone, IAEA, INDC(NDS)-0833, 2021). A site's number counts its element's sites in the structure's order.", "The gradients are those of the magnetic state, whose order, uneven filling of the orbitals or slight distortion can give a site a gradient or an asymmetry that the structure's symmetry forbids. Where it makes a site's atoms differ, the largest is given. An NQR line leaves out the hyperfine field of that order, which would split it.", "The remaining notes are on the crystal's structure and ground state.", "Without a U, r²SCAN can turn an insulating oxide or halide with moments into a metal.", "r²SCAN can give a metal moments that are too large, or that the real one lacks, and can choose the wrong order."], "caution": "Some of these results are doubtful; see the notes after them.", "structure": {"cell": {"a": 9.406, "b": 5.451, "c": 5.539, "beta": 124.98}, "sites": [["Ca", "4i", 0.2487, 0, 0.7309], ["Pd", "2a", 0, 0, 0], ["Ru", "2d", 0, 0.5, 0.5], ["O", "4i", 0.2573, 0, 0.149], ["O", "8j", 0.0632, 0.2527, 0.3227]], "relaxed_in": "r²SCAN", "starting_structure": "a calculated one from the Alexandria database"}, "values": {"sites": {"Ca": {"Vzz_1e21_V_per_m2": -3.18, "asymmetry": 0.51, "isotope": "43Ca", "quadrupole_coupling_size_MHz": 3.14, "highest_NQR_line_MHz": 0.655}, "Pd": {"Vzz_1e21_V_per_m2": null}, "Ru": {"Vzz_1e21_V_per_m2": -2.67, "asymmetry": 0.94, "isotope": "101Ru", "quadrupole_coupling_size_MHz": 29.6, "highest_NQR_line_MHz": 7.92}, "O1": {"Vzz_1e21_V_per_m2": 12.0, "asymmetry": 0.25, "Vzz_axis": "towards a neighbouring Pd", "isotope": "17O", "quadrupole_coupling_size_MHz": 7.42, "highest_NQR_line_MHz": 2.2}, "O2": {"Vzz_1e21_V_per_m2": 11.7, "asymmetry": 0.24, "Vzz_axis": "towards a neighbouring Pd", "isotope": "17O", "quadrupole_coupling_size_MHz": 7.24, "highest_NQR_line_MHz": 2.15}}}, "ground_state": {"method": "r²SCAN", "program": "dft", "energy_above_hull_meV_per_atom": 65, "magnetic_order": "ferrimagnetic"}, "notes_on_the_results": {"notes": ["In 10²¹ V/m², Vzz comes out as +3.14 (asymmetry 0.38) at Pd. That isn't given as a value, since it's what is left of large parts that cancel, on which our codes have disagreed.", "By Löwdin's projections, O1's p orbital along the axis of Vzz holds 1.46 electrons, and the two across it 1.74 each on average; O2's p orbital along the axis of Vzz holds 1.47 electrons, and the two across it 1.74 each on average. These counts move charge from anions to cations, so they compare only between sites with like neighbours, and to about 0.03 electron. In our tests such counts followed large changes of a gradient, but not always those of about 10%.", "At Ca and Ru, a coarser mesh of k-points may change the gradient by up to a quarter, or by 0.04 × 10²¹ V/m² where it is small.", "Where the asymmetry is near 1, Vzz's sign and axis say little.", "The remaining notes are on the crystal's structure and ground state.", "The ground state leaves out spin–orbit coupling, which is strong on Ru, and can change or remove the moments, and with them the order and any gap."]}, "run_times": {"this_property": ["r²SCAN single point with electric field gradients, 2 runs (10 atoms, spin-polarised): 46 s (1,536 k-points) and 97 s (15×15×15 k-mesh) on 16 vCPUs (AMD EPYC).", "r²SCAN single point (10 atoms, 864 k-points, spin-polarised): 41 s on 16 vCPUs (AMD EPYC).", "Together these used 49 vCPU-minutes."]}}